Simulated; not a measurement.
{"material": "amorphous Ba₀.₆Si₀.₄O₁.₄ on GaAs", "family": "amorphous insulators on silicon, germanium and other cubic channels", "design": {"channel": "GaAs", "host": "Ba", "guest": "Si", "share": 0.4, "nitrogen": 0}, "what": "one periodic stack of amorphous Ba₀.₆Si₀.₄O₁.₄ and GaAs(001), with two interfaces", "formula": "Ba32Ga48As40O86Si21", "method": "A stack is periodic, with two abrupt interfaces on GaAs(001), and has no native oxide, interlayer, hydrogen or fixed charge. Both of the channel's faces end in Ga. The insulator has just enough extra anions to take the electrons of the faces' cut bonds. The insulator was melted and quenched between the faces by the learned potential PET-MAD, with every mass set to 25 u, under restraints that keep the channel whole, its back bonds free of anions, the anions apart and the film unpolarised. Then r²SCAN relaxed it for up to about eight steps at one k-point, with the channel's inner planes held, and lined up the two sides by the potentials at their atoms. The insulator's edges are medians over 6 cells of the glass alone, which PET-MAD quenched and r²SCAN relaxed. They are from PBE0 with 1/ε∞ of exact exchange, in one snapshot of PET-MAD's zero-point and 300 K vibrations. The channel's edges are HSE06's at r²SCAN's lattice, with the valence edge raised as spin–orbit coupling raises r²SCAN's. The code is our DFT code, but for the channel's lattice and spin–orbit shift and the glass's ε∞, which are VASP's.", "check_against_measurements": {"summary": "This method failed its check, against internal photoemission from one group on 12 channels and photoemission from seven groups on silicon. Between channels, a change in the insulator's conduction edge over the channel's valence edge was 0.68 eV off (root mean square), where 0.5 was allowed and predicting no change gives 0.70. A change of insulator was 0.69 eV off for electrons, against 0.64, and 0.87 for holes, against 0.92. Without silica, both were about twice as far off as predicting no change. Against internal photoemission, the conduction edges of insulators other than silica lay 0.5 eV too low on silicon, on average, and 0.5 eV too high on germanium. Barriers for holes were 0.7 eV too high on average, and Al₂O₃'s and HfO₂'s on silicon 0.9 to 2.3 eV too high. Nine of the alloy channels weren't compared, SiGe among them. The channel's gap, which the barrier for electrons subtracts, is unchecked, as are the density, the permittivity and the bonds.", "properties": {}}, "caveats": ["The potential feels no long-range field, and it sets where the ions near the interface end up, and so the interface's dipole. Melting eight pairs again in r²SCAN moved their mean barriers by up to 0.7 eV, and the standard errors leave that out.", "A stack has a gap if r²SCAN gives it over 0.3 eV at its one k-point. The others are averaged in, and the mean is unsound if they are the majority.", "By our own rule, a cell is partly crystallised if its cations' strongest Bragg peak is over half a perfect crystal's. Glassy ones have 0.15 to 0.4 of it, and some lie between.", "The hybrid's gaps of these glasses can miss those of real films by about 2 eV either way. Silica's is 9.9 eV against a measured 8.9 (Afanas'ev and Stesmans, 2000)."], "this_stack": {"electron_barrier_ev": 3.363, "hole_barrier_ev": 1.681, "r2scan_gap_at_one_k_point_ev": 1.268}, "mean_of_all_stacks": {"electron_barrier_ev": 2.53, "hole_barrier_ev": 2.516, "percent_with_a_gap": 90.0}, "partly_crystallised": false, "strongest_bragg_peak_of_the_cations": 0.173, "mean_atom_of_the_channel_faces": {"bonds_to_insulator_anions": 2.0, "bonds_to_insulator_cations": 0.125, "bonds_along_the_face": 0.0, "share_with_under_four_bonds": 0.125}, "largest_force_left_ev_angstrom": 0.158, "quench_ps": 13.8, "structure_from_learned_potential": {"lattice_angstrom": [[11.336, 0.0, 0.0], [0.0, 11.336, 0.0], [0.0, 0.0, 36.469]], "sites_fractional": [["Ga", 0.0354, 0.0273, 0.3931], ["Ga", 0.2255, 0.2134, 0.4018], ["Ga", 0.0464, 0.5093, 0.3933], ["Ga", 0.2205, 0.7461, 0.3875], ["Ga", 0.4893, 0.998, 0.3802], ["Ga", 0.7495, 0.2354, 0.3874], ["Ga", 0.467, 0.4886, 0.3775], ["Ga", 0.8079, 0.7937, 0.3949], ["As", 0.1412, 0.3688, 0.3519], ["As", 0.3659, 0.1352, 0.3497], ["As", 0.1222, 0.8852, 0.348], ["As", 0.3677, 0.6424, 0.347], ["As", 0.6202, 0.3688, 0.3512], ["As", 0.88, 0.1184, 0.3491], ["As", 0.6404, 0.8753, 0.3539], ["As", 0.8867, 0.6251, 0.357], ["Ga", 0.0026, 0.2542, 0.3125], ["Ga", 0.2519, 0.0022, 0.3099], ["Ga", 0.9979, 0.7503, 0.312], ["Ga", 0.2495, 0.4991, 0.3104], ["Ga", 0.4971, 0.249, 0.3098], ["Ga", 0.7539, 0.0013, 0.3103], ["Ga", 0.5068, 0.7549, 0.3105], ["Ga", 0.7527, 0.5055, 0.3139], ["As", 0.125, 0.125, 0.272], ["As", 0.375, 0.375, 0.272], ["As", 0.125, 0.625, 0.272], ["As", 0.375, 0.875, 0.272], ["As", 0.625, 0.125, 0.272], ["As", 0.875, 0.375, 0.272], ["As", 0.625, 0.625, 0.272], ["As", 0.875, 0.875, 0.272], ["Ga", 0.0, 0.0, 0.2331], ["Ga", 0.25, 0.25, 0.2331], ["Ga", 0.0, 0.5, 0.2331], ["Ga", 0.25, 0.75, 0.2331], ["Ga", 0.5, 0.0, 0.2331], ["Ga", 0.75, 0.25, 0.2331], ["Ga", 0.5, 0.5, 0.2331], ["Ga", 0.75, 0.75, 0.2331], ["As", 0.125, 0.375, 0.1943], ["As", 0.375, 0.125, 0.1943], ["As", 0.125, 0.875, 0.1943], ["As", 0.375, 0.625, 0.1943], ["As", 0.625, 0.375, 0.1943], ["As", 0.875, 0.125, 0.1943], ["As", 0.625, 0.875, 0.1943], ["As", 0.875, 0.625, 0.1943], ["Ga", 0.0, 0.25, 0.1554], ["Ga", 0.25, 0.0, 0.1554], ["Ga", 0.0, 0.75, 0.1554], ["Ga", 0.25, 0.5, 0.1554], ["Ga", 0.5, 0.25, 0.1554], ["Ga", 0.75, 0.0, 0.1554], ["Ga", 0.5, 0.75, 0.1554], ["Ga", 0.75, 0.5, 0.1554], ["As", 0.125, 0.125, 0.1166], ["As", 0.375, 0.375, 0.1166], ["As", 0.125, 0.625, 0.1166], ["As", 0.375, 0.875, 0.1166], ["As", 0.625, 0.125, 0.1166], ["As", 0.875, 0.375, 0.1166], ["As", 0.625, 0.625, 0.1166], ["As", 0.875, 0.875, 0.1166], ["Ga", 0.9955, 0.0098, 0.0773], ["Ga", 0.2463, 0.2465, 0.075], ["Ga", 0.0092, 0.4961, 0.0769], ["Ga", 0.2466, 0.7544, 0.077], ["Ga", 0.4996, 0.999, 0.0771], ["Ga", 0.7538, 0.2443, 0.0789], ["Ga", 0.5001, 0.5003, 0.0795], ["Ga", 0.7491, 0.7513, 0.0783], ["As", 0.1213, 0.3689, 0.033], ["As", 0.3689, 0.1073, 0.0349], ["As", 0.1162, 0.8838, 0.0388], ["As", 0.3816, 0.6256, 0.0397], ["As", 0.6294, 0.3728, 0.0432], ["As", 0.8776, 0.138, 0.0357], ["As", 0.6285, 0.878, 0.0368], ["As", 0.8802, 0.6279, 0.042], ["Ga", 0.9641, 0.2807, 0.9877], ["Ga", 0.2584, 0.9538, 0.9927], ["Ga", 0.9629, 0.7802, 0.003], ["Ga", 0.2686, 0.49, 0.0018], ["Ga", 0.4881, 0.2616, 0.0085], ["Ga", 0.7625, 0.0017, 0.999], ["Ga", 0.5368, 0.7164, 0.0027], ["Ga", 0.7708, 0.4861, 0.0069], ["Si", 0.8312, 0.3815, 0.8081], ["Ba", 0.6304, 0.9023, 0.6625], ["O", 0.6914, 0.0992, 0.6234], ["Si", 0.8804, 0.8903, 0.4594], ["O", 0.3275, 0.2767, 0.4354], ["O", 0.2917, 0.0962, 0.5714], ["Ba", 0.1037, 0.0205, 0.5279], ["Ba", 0.4803, 0.161, 0.4833], ["O", 0.5115, 0.0294, 0.7652], ["O", 0.5344, 0.7223, 0.9504], ["O", 0.4602, 0.8151, 0.7929], ["O", 0.1889, 0.9558, 0.7527], ["O", 0.8605, 0.3399, 0.4027], ["Si", 0.1892, 0.7066, 0.5834], ["Ba", 0.5884, 0.4196, 0.8548], ["O", 0.048, 0.7295, 0.9628], ["Ba", 0.5402, 0.6394, 0.4714], ["Si", 0.5047, 0.756, 0.8326], ["O", 0.8605, 0.4003, 0.9761], ["O", 0.9609, 0.9191, 0.8096], ["O", 0.3836, 0.3625, 0.9091], ["Ba", 0.1975, 0.794, 0.8053], ["Ba", 0.1577, 0.6682, 0.4818], ["O", 0.3808, 0.7221, 0.8526], ["O", 0.5208, 0.8308, 0.724], ["O", 0.5155, 0.0643, 0.9112], ["O", 0.8832, 0.4764, 0.7027], ["O", 0.7264, 0.6407, 0.914], ["O", 0.837, 0.8238, 0.6446], ["O", 0.9322, 0.918, 0.4167], ["O", 0.4367, 0.2791, 0.552], ["O", 0.2202, 0.5659, 0.9604], ["Si", 0.8076, 0.5414, 0.7343], ["O", 0.0851, 0.6072, 0.8344], ["Ba", 0.7354, 0.0193, 0.5558], ["O", 0.5847, 0.6411, 0.8228], ["Ba", 0.4697, 0.5783, 0.7595], ["O", 0.3287, 0.6638, 0.5933], ["O", 0.6763, 0.2316, 0.8992], ["O", 0.8239, 0.4508, 0.8477], ["Ba", 0.9762, 0.6887, 0.6744], ["O", 0.4253, 0.6208, 0.6623], ["Ba", 0.413, 0.8561, 0.5422], ["O", 0.9066, 0.2319, 0.4655], ["Si", 0.4222, 0.7022, 0.6264], ["O", 0.2178, 0.3098, 0.8393], ["O", 0.126, 0.6379, 0.4091], ["Si", 0.5484, 0.8917, 0.7632], ["Ba", 0.6389, 0.5044, 0.6534], ["O", 0.0262, 0.1025, 0.7257], ["O", 0.5123, 0.0634, 0.5499], ["O", 0.1963, 0.8342, 0.562], ["O", 0.1197, 0.7302, 0.6214], ["O", 0.7613, 0.043, 0.7025], ["Ba", 0.3393, 0.4847, 0.5421], ["O", 0.0338, 0.4223, 0.4369], ["Si", 0.4647, 0.3809, 0.9433], ["Ba", 0.7204, 0.881, 0.9092], ["Ba", 0.908, 0.0361, 0.6475], ["Ba", 0.6176, 0.086, 0.8269], ["O", 0.5682, 0.5877, 0.5409], ["O", 0.073, 0.8986, 0.6911], ["Ba", 0.3006, 0.7856, 0.7049], ["O", 0.2507, 0.0181, 0.9478], ["O", 0.7024, 0.1637, 0.4311], ["Si", 0.3387, 0.3109, 0.8135], ["Ba", 0.8983, 0.2449, 0.8844], ["O", 0.8246, 0.0357, 0.8613], ["Ba", 0.9151, 0.7624, 0.5771], ["Ba", 0.1095, 0.4805, 0.7786], ["Si", 0.2995, 0.9575, 0.44], ["O", 0.4773, 0.3924, 0.4801], ["O", 0.7776, 0.7957, 0.445], ["O", 0.9744, 0.8467, 0.4886], ["Ba", 0.2669, 0.535, 0.8707], ["O", 0.6963, 0.0757, 0.9572], ["Si", 0.6109, 0.1522, 0.9291], ["O", 0.711, 0.1914, 0.5038], ["Ba", 0.8009, 0.7072, 0.8109], ["Si", 0.4238, 0.1528, 0.5725], ["Si", 0.1304, 0.0093, 0.715], ["Si", 0.6004, 0.2079, 0.632], ["Ba", 0.2153, 0.9713, 0.6243], ["O", 0.6793, 0.7938, 0.5548], ["O", 0.6802, 0.8765, 0.7801], ["O", 0.4684, 0.1632, 0.6161], ["O", 0.7493, 0.587, 0.5868], ["Si", 0.9431, 0.958, 0.8518], ["O", 0.5863, 0.2445, 0.6753], ["O", 0.8614, 0.8863, 0.9788], ["O", 0.296, 0.9864, 0.4828], ["O", 0.948, 0.3003, 0.8056], ["O", 0.2449, 0.6451, 0.7553], ["Si", 0.3593, 0.406, 0.4548], ["O", 0.8442, 0.487, 0.7762], ["O", 0.6684, 0.5174, 0.7273], ["Ba", 0.2963, 0.1678, 0.891], ["O", 0.8216, 0.0141, 0.475], ["O", 0.3925, 0.4455, 0.8141], ["Si", 0.6421, 0.6652, 0.5707], ["O", 0.1976, 0.7289, 0.9104], ["O", 0.555, 0.4881, 0.9331], ["O", 0.2525, 0.4574, 0.4778], ["O", 0.2971, 0.2749, 0.7722], ["O", 0.0553, 0.1961, 0.4129], ["O", 0.4033, 0.4987, 0.422], ["O", 0.7122, 0.3037, 0.8016], ["O", 0.2068, 0.0438, 0.4156], ["Si", 0.9649, 0.3005, 0.4301], ["O", 0.1343, 0.61, 0.5563], ["Si", 0.7836, 0.1536, 0.4682], ["Ba", 0.3927, 0.8579, 0.9108], ["O", 0.9543, 0.9934, 0.5782], ["O", 0.6635, 0.5979, 0.9864], ["Ba", 0.9644, 0.6224, 0.8926], ["O", 0.2798, 0.792, 0.9767], ["O", 0.3706, 0.6916, 0.5002], ["O", 0.9263, 0.8391, 0.878], ["O", 0.5536, 0.6905, 0.6071], ["O", 0.3985, 0.8399, 0.6354], ["O", 0.2707, 0.8217, 0.4293], ["Ba", 0.0342, 0.9802, 0.9348], ["Ba", 0.1011, 0.1403, 0.7942], ["Ba", 0.7669, 0.2445, 0.7229], ["O", 0.0573, 0.0394, 0.8654], ["O", 0.5726, 0.8523, 0.858], ["Si", 0.1884, 0.7054, 0.9537], ["O", 0.6428, 0.3261, 0.6104], ["O", 0.8477, 0.6788, 0.7392], ["O", 0.3972, 0.3913, 0.9835], ["Ba", 0.6557, 0.3771, 0.5451], ["O", 0.5384, 0.2566, 0.9563], ["O", 0.4332, 0.2229, 0.8337], ["Si", 0.627, 0.6109, 0.9426], ["Ba", 0.4076, 0.1634, 0.7208], ["Ba", 0.873, 0.9139, 0.7417], ["O", 0.0045, 0.2035, 0.9469], ["O", 0.2366, 0.0619, 0.6894], ["O", 0.438, 0.9856, 0.427]]}, "structure_after_r2scan": {"lattice_angstrom": [[11.336, 0.0, 0.0], [0.0, 11.336, 0.0], [0.0, 0.0, 36.469]], "sites_fractional": [["Ga", 0.0311, 0.0217, 0.3916], ["Ga", 0.2206, 0.2059, 0.4012], ["Ga", 0.0426, 0.5033, 0.3932], ["Ga", 0.2178, 0.7391, 0.3871], ["Ga", 0.4892, 0.9963, 0.3807], ["Ga", 0.7441, 0.2305, 0.387], ["Ga", 0.4646, 0.4845, 0.3781], ["Ga", 0.8047, 0.7886, 0.3929], ["As", 0.1399, 0.3654, 0.3517], ["As", 0.3649, 0.1315, 0.3493], ["As", 0.1212, 0.8807, 0.3474], ["As", 0.3672, 0.6389, 0.347], ["As", 0.6181, 0.3667, 0.3511], ["As", 0.8777, 0.1165, 0.3485], ["As", 0.6388, 0.8739, 0.3532], ["As", 0.8849, 0.6219, 0.3561], ["Ga", 0.0011, 0.2533, 0.3126], ["Ga", 0.2504, 0.9991, 0.3098], ["Ga", 0.9963, 0.7479, 0.3118], ["Ga", 0.2475, 0.4969, 0.3106], ["Ga", 0.4953, 0.2472, 0.3099], ["Ga", 0.7522, 0.0, 0.3101], ["Ga", 0.5054, 0.7536, 0.3106], ["Ga", 0.7514, 0.5039, 0.3139], ["As", 0.125, 0.125, 0.272], ["As", 0.375, 0.375, 0.272], ["As", 0.125, 0.625, 0.272], ["As", 0.375, 0.875, 0.272], ["As", 0.625, 0.125, 0.272], ["As", 0.875, 0.375, 0.272], ["As", 0.625, 0.625, 0.272], ["As", 0.875, 0.875, 0.272], ["Ga", 0.0, 0.0, 0.2331], ["Ga", 0.25, 0.25, 0.2331], ["Ga", 0.0, 0.5, 0.2331], ["Ga", 0.25, 0.75, 0.2331], ["Ga", 0.5, 0.0, 0.2331], ["Ga", 0.75, 0.25, 0.2331], ["Ga", 0.5, 0.5, 0.2331], ["Ga", 0.75, 0.75, 0.2331], ["As", 0.125, 0.375, 0.1943], ["As", 0.375, 0.125, 0.1943], ["As", 0.125, 0.875, 0.1943], ["As", 0.375, 0.625, 0.1943], ["As", 0.625, 0.375, 0.1943], ["As", 0.875, 0.125, 0.1943], ["As", 0.625, 0.875, 0.1943], ["As", 0.875, 0.625, 0.1943], ["Ga", 0.0, 0.25, 0.1554], ["Ga", 0.25, 0.0, 0.1554], ["Ga", 0.0, 0.75, 0.1554], ["Ga", 0.25, 0.5, 0.1554], ["Ga", 0.5, 0.25, 0.1554], ["Ga", 0.75, 0.0, 0.1554], ["Ga", 0.5, 0.75, 0.1554], ["Ga", 0.75, 0.5, 0.1554], ["As", 0.125, 0.125, 0.1166], ["As", 0.375, 0.375, 0.1166], ["As", 0.125, 0.625, 0.1166], ["As", 0.375, 0.875, 0.1166], ["As", 0.625, 0.125, 0.1166], ["As", 0.875, 0.375, 0.1166], ["As", 0.625, 0.625, 0.1166], ["As", 0.875, 0.875, 0.1166], ["Ga", 0.9948, 0.0105, 0.0773], ["Ga", 0.2461, 0.2463, 0.0751], ["Ga", 0.0094, 0.4951, 0.077], ["Ga", 0.2475, 0.7529, 0.0772], ["Ga", 0.4993, 0.9988, 0.077], ["Ga", 0.7542, 0.2442, 0.0786], ["Ga", 0.5004, 0.4999, 0.0794], ["Ga", 0.748, 0.7516, 0.0784], ["As", 0.1204, 0.3672, 0.0331], ["As", 0.366, 0.1053, 0.0351], ["As", 0.1145, 0.8804, 0.0402], ["As", 0.3812, 0.6249, 0.0397], ["As", 0.6279, 0.3713, 0.0429], ["As", 0.8786, 0.1378, 0.0352], ["As", 0.6266, 0.8762, 0.0366], ["As", 0.8775, 0.6254, 0.0427], ["Ga", 0.9649, 0.2805, 0.9861], ["Ga", 0.2538, 0.9499, 0.9938], ["Ga", 0.9601, 0.7782, 0.0044], ["Ga", 0.2685, 0.4883, 0.0025], ["Ga", 0.4856, 0.2589, 0.009], ["Ga", 0.7611, 0.0001, 0.9993], ["Ga", 0.5348, 0.7146, 0.0022], ["Ga", 0.7692, 0.4844, 0.0068], ["Si", 0.8144, 0.352, 0.804], ["Ba", 0.6138, 0.8811, 0.6628], ["O", 0.676, 0.076, 0.6225], ["Si", 0.877, 0.8812, 0.4569], ["O", 0.3224, 0.2672, 0.4345], ["O", 0.2826, 0.0708, 0.568], ["Ba", 0.0935, 0.0004, 0.527], ["Ba", 0.4732, 0.1499, 0.4837], ["O", 0.5227, 0.0216, 0.7645], ["O", 0.5308, 0.7182, 0.9499], ["O", 0.4474, 0.8144, 0.7943], ["O", 0.1962, 0.9536, 0.7503], ["O", 0.8553, 0.3357, 0.4013], ["Si", 0.1761, 0.6865, 0.5823], ["Ba", 0.5746, 0.4025, 0.853], ["O", 0.0463, 0.7242, 0.9652], ["Ba", 0.5456, 0.6152, 0.4756], ["Si", 0.4898, 0.7507, 0.8335], ["O", 0.8615, 0.4013, 0.976], ["O", 0.9568, 0.9023, 0.8117], ["O", 0.3808, 0.3572, 0.9099], ["Ba", 0.1817, 0.7836, 0.806], ["Ba", 0.1567, 0.6586, 0.482], ["O", 0.3637, 0.7223, 0.8529], ["O", 0.4988, 0.821, 0.7246], ["O", 0.5117, 0.0575, 0.9131], ["O", 0.8348, 0.4718, 0.6923], ["O", 0.7243, 0.6354, 0.9143], ["O", 0.8256, 0.7982, 0.6435], ["O", 0.9259, 0.9108, 0.4137], ["O", 0.4275, 0.2581, 0.552], ["O", 0.2202, 0.5629, 0.9609], ["Si", 0.7887, 0.5149, 0.7321], ["O", 0.0742, 0.597, 0.8386], ["Ba", 0.7262, 0.9949, 0.5548], ["O", 0.5632, 0.6309, 0.8245], ["Ba", 0.4501, 0.5697, 0.7618], ["O", 0.3156, 0.6448, 0.5927], ["O", 0.6691, 0.2269, 0.8992], ["O", 0.7986, 0.4453, 0.8381], ["Ba", 0.964, 0.6647, 0.6743], ["O", 0.4089, 0.6045, 0.6622], ["Ba", 0.4023, 0.84, 0.543], ["O", 0.8983, 0.2235, 0.4635], ["Si", 0.4074, 0.6844, 0.6261], ["O", 0.1986, 0.3063, 0.8419], ["O", 0.1214, 0.6323, 0.408], ["Si", 0.5401, 0.8791, 0.7631], ["Ba", 0.6299, 0.4927, 0.6552], ["O", 0.0053, 0.0743, 0.7291], ["O", 0.5061, 0.0445, 0.5486], ["O", 0.1834, 0.8121, 0.5599], ["O", 0.106, 0.7115, 0.6202], ["O", 0.7522, 0.0044, 0.7018], ["Ba", 0.329, 0.4637, 0.5425], ["O", 0.0265, 0.4166, 0.4364], ["Si", 0.4625, 0.3763, 0.944], ["Ba", 0.7118, 0.8749, 0.91], ["Ba", 0.8954, 0.0124, 0.6481], ["Ba", 0.5996, 0.0709, 0.8301], ["O", 0.5543, 0.5528, 0.544], ["O", 0.0611, 0.8726, 0.6947], ["Ba", 0.2831, 0.7646, 0.7043], ["O", 0.2431, 0.015, 0.9495], ["O", 0.6956, 0.1557, 0.4299], ["Si", 0.3175, 0.2995, 0.8154], ["Ba", 0.8902, 0.2372, 0.8819], ["O", 0.815, 0.0239, 0.8613], ["Ba", 0.9022, 0.7384, 0.5781], ["Ba", 0.0926, 0.4642, 0.7836], ["Si", 0.2928, 0.9511, 0.4391], ["O", 0.4699, 0.3806, 0.4796], ["O", 0.7746, 0.7863, 0.4428], ["O", 0.9732, 0.8371, 0.485], ["Ba", 0.2613, 0.531, 0.8727], ["O", 0.6965, 0.074, 0.9575], ["Si", 0.6069, 0.1475, 0.9298], ["O", 0.7056, 0.1763, 0.5034], ["Ba", 0.7839, 0.6771, 0.8125], ["Si", 0.4132, 0.1296, 0.5711], ["Si", 0.1139, 0.9924, 0.7149], ["Si", 0.5781, 0.1763, 0.634], ["Ba", 0.2011, 0.9538, 0.6225], ["O", 0.6636, 0.7633, 0.5516], ["O", 0.6694, 0.8452, 0.779], ["O", 0.4502, 0.1339, 0.6151], ["O", 0.7355, 0.5645, 0.5884], ["Si", 0.9348, 0.9466, 0.8533], ["O", 0.5544, 0.1872, 0.6781], ["O", 0.8597, 0.8834, 0.98], ["O", 0.2864, 0.9791, 0.4817], ["O", 0.932, 0.2738, 0.8104], ["O", 0.2239, 0.6326, 0.7576], ["Si", 0.353, 0.3961, 0.4543], ["O", 0.8422, 0.4263, 0.7655], ["O", 0.6461, 0.5071, 0.7327], ["Ba", 0.2753, 0.1678, 0.8938], ["O", 0.8176, 0.0041, 0.4724], ["O", 0.3763, 0.4318, 0.8153], ["Si", 0.6275, 0.6398, 0.5713], ["O", 0.1909, 0.7271, 0.912], ["O", 0.5529, 0.4831, 0.9339], ["O", 0.2451, 0.4459, 0.4771], ["O", 0.2724, 0.2631, 0.7745], ["O", 0.05, 0.1921, 0.4113], ["O", 0.3962, 0.4898, 0.4216], ["O", 0.6959, 0.2718, 0.8004], ["O", 0.201, 0.0364, 0.4139], ["Si", 0.9586, 0.2945, 0.429], ["O", 0.1223, 0.5879, 0.5557], ["Si", 0.777, 0.1434, 0.4672], ["Ba", 0.3841, 0.8568, 0.911], ["O", 0.9421, 0.9698, 0.5778], ["O", 0.6609, 0.5965, 0.9867], ["Ba", 0.9626, 0.6218, 0.8973], ["O", 0.2778, 0.7888, 0.978], ["O", 0.3703, 0.6767, 0.4998], ["O", 0.9204, 0.833, 0.8816], ["O", 0.54, 0.674, 0.6071], ["O", 0.3827, 0.8223, 0.6347], ["O", 0.2659, 0.8151, 0.4285], ["Ba", 0.0271, 0.9775, 0.9357], ["Ba", 0.088, 0.1206, 0.7949], ["Ba", 0.7209, 0.1968, 0.726], ["O", 0.047, 0.0316, 0.8666], ["O", 0.5611, 0.8432, 0.8594], ["Si", 0.1861, 0.7025, 0.9552], ["O", 0.6182, 0.304, 0.6177], ["O", 0.8471, 0.6429, 0.743], ["O", 0.3959, 0.3882, 0.9843], ["Ba", 0.6507, 0.3499, 0.5519], ["O", 0.5359, 0.2523, 0.9572], ["O", 0.409, 0.2068, 0.8351], ["Si", 0.6238, 0.6066, 0.9428], ["Ba", 0.3737, 0.1315, 0.7237], ["Ba", 0.8645, 0.8832, 0.7436], ["O", 0.0082, 0.2065, 0.9451], ["O", 0.2004, 0.0559, 0.6851], ["O", 0.4311, 0.9808, 0.4261]]}, "definitions": "The barrier for holes is the channel's valence edge less the insulator's, and that for electrons is the insulator's conduction edge less the channel's. By our own rule, the glass's valence edge passes over one filled level for every 20 anions, which in oxides usually puts it 0.2 to 0.7 eV under the highest, and with nitrogen can put it further. Its conduction edge passes over up to as many empty levels that are spread over fewer than ten atoms.", "run_times": ["r²SCAN and HSE06 on the channel's crystal in our DFT code (8 atoms): 46 s on 16 vCPUs (Intel Xeon).", "melt, quench and vibrations of the glass with PET-MAD, 6 runs (101 atoms): 2,441 to 2,555 s each on 4 vCPUs (AMD EPYC).", "r²SCAN relaxation of the glass in our DFT code, 6 runs (101 atoms): 226 to 687 s each on 16 vCPUs (AMD EPYC, Intel Xeon).", "levels of the glass in our DFT code, once with HSE06 and twice with dielectric-dependent PBE0, 6 runs (101 atoms): 217 to 261 s each on 16 vCPUs (AMD EPYC).", "melt and quench of the insulator on the channel with PET-MAD, 10 runs (227 atoms): 557 to 1,457 s each on 16 vCPUs (AMD EPYC, Intel Xeon).", "r²SCAN relaxation of the stack in our DFT code, 10 runs (227 atoms): 306 to 691 s each on 16 vCPUs (Intel Xeon)."]}